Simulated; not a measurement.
{"formula": "BaAlGeH", "space_group": "P3m1", "property": "lattice thermal conductivity", "of": {"temperature_K": 300}, "method": {"name": "the phonons' Boltzmann equation with three-phonon, four-phonon and isotope scattering, and wave-like tunnelling between branches, on forces from r²SCAN", "program": "The DFT code, phono3py 4.13 and FourPhonon 1.3, with our own scripts for the force constants", "known_error": "In our test of r²SCAN near 300 K on 44 crystals that are bonded in three dimensions, it lay typically 13% above single crystals' measured values and 50% above polycrystals', and one in ten was off by a factor of 2. None of those was a metal or a magnet, or held hydrogen."}, "notes": ["The conductivity is a mean over directions, for the perfect lattice as it is at 0 K, whether or not that survives to this temperature.", "The force constants were fitted to the forces in 150 randomly displaced supercells, with Born charges found by perturbation theory with r²SCAN.", "The strongest bonds set the cubic forces' share, which says little of a loosely held atom.", "The carriers' medians are weighted by the heat that each mode carries, and that of the free path needn't be the product of the other two. These medians follow whichever modes still carry the heat, so more scattering can raise them.", "Branches are counted from the lowest at each wavevector.", "The phonons' mesh has 3,757 wavevectors, and a listed mode's share of the heat is that of all its equivalent wavevectors together. The modes nearest Γ also stand for the longer waves that the mesh misses, so their shares, and those of the lowest frequencies, depend on the mesh.", "The grains' walls are taken to scatter every phonon. The values by axis within one grain include tunnelling.", "Hydrogen's zero-point motion is large, and its effect on the force constants is left out. In our test, r²SCAN gave LiH 1.5 times its measured conductivity, and NaH 3 times a pressed pellet's.", "Wavevectors q are in the reciprocal axes of the conventional cell."], "structure": {"cell": {"a": 4.345, "c": 5.264}, "sites": [["Ba", "1a", 0, 0, 0], ["Al", "1b", "1/3", "2/3", 0.4603], ["Ge", "1c", "2/3", "1/3", 0.5478], ["H", "1b", "1/3", "2/3", 0.1334]], "relaxed_in": "r²SCAN", "starting_structure": "a measured one, of the deuterated compound, from the Crystallography Open Database"}, "values": {"conductivity_W_per_m_K": 8.4, "conductivity_by_axis_W_per_m_K": {"a": 9.4, "b": 9.4, "c": 6.5}, "isotopically_pure_conductivity_W_per_m_K": 9.0, "conductivity_in_100_nm_grains_W_per_m_K": 5.4, "conductivity_by_axis_within_one_100_nm_grain_W_per_m_K": {"a": 6.1, "b": 6.1, "c": 4.0}, "frequency_below_which_heat_is_carried_in_100_nm_grains_cm-1": {"50%": 72, "90%": 135}, "percent_of_heat_by_the_lowest_three_branches_in_100_nm_grains": 72, "lattice_thermal_diffusivity_mm2_per_s": 5.8, "isochoric_heat_capacity_MJ_per_m3_K": 1.45, "heat_carriers": {"median_free_path_nm": 46, "median_speed_km_per_s": 2.2, "median_lifetime_ps": 21, "percent_of_heat_capacity_that_carries_half_the_heat": 3.2}, "frequency_below_which_heat_is_carried_cm-1": {"50%": 64, "90%": 127}, "percent_of_heat_by_frequency_cm-1": {"0 to 20": 8, "20 to 40": 15, "40 to 60": 21, "60 to 80": 27, "80 to 100": 10, "100 to 120": 6, "120 to 140": 8, "140 to 160": 2, "over 160": 3}, "percent_of_heat_by_branch": {"1": 26, "2": 26, "3": 29, "4": 3, "5": 8, "6": 6, "7 to 12": 3}, "modes_that_carry_the_most_heat": [{"branch": 3, "at": "q = (1/17, 0, 0)", "equivalent_wavevectors": 6, "frequency_cm-1": 27, "speed_km_per_s": 5.2, "lifetime_ps": 79, "percent_of_heat": 3.6}, {"branch": 2, "at": "q = (1/17, 0, 0)", "equivalent_wavevectors": 6, "frequency_cm-1": 17, "speed_km_per_s": 3.3, "lifetime_ps": 97, "percent_of_heat": 1.8}, {"branch": 2, "at": "q = (0, 1/17, 1/13)", "equivalent_wavevectors": 6, "frequency_cm-1": 18, "speed_km_per_s": 2.6, "lifetime_ps": 160, "percent_of_heat": 1.5}, {"branch": 3, "at": "q = (1/17, 0, 1/13)", "equivalent_wavevectors": 6, "frequency_cm-1": 31, "speed_km_per_s": 4.2, "lifetime_ps": 50, "percent_of_heat": 1.3}, {"branch": 1, "at": "q = (1/17, 0, 1/13)", "equivalent_wavevectors": 6, "frequency_cm-1": 19, "speed_km_per_s": 2.9, "lifetime_ps": 95, "percent_of_heat": 1.1}, {"branch": 3, "at": "q = (1/17, 1/17, 0)", "equivalent_wavevectors": 6, "frequency_cm-1": 45, "speed_km_per_s": 4.6, "lifetime_ps": 40, "percent_of_heat": 1.1}, {"branch": 1, "at": "q = (0, 1/17, 1/13)", "equivalent_wavevectors": 6, "frequency_cm-1": 17, "speed_km_per_s": 2.4, "lifetime_ps": 130, "percent_of_heat": 1.1}, {"branch": 3, "at": "q = (0, 0, 1/13)", "equivalent_wavevectors": 2, "frequency_cm-1": 19, "speed_km_per_s": 3.9, "lifetime_ps": 120, "percent_of_heat": 1.1}], "heat_capacity_weighted_anharmonic_linewidth_percent_of_frequency": 0.7, "cubic_forces_at_classical_thermal_displacements_percent_of_harmonic": 20, "four_phonon_percent_of_heat_carrying_phonons_scattering": 9, "tunnelling_percent_of_conductivity": 0}, "ground_state": {"method": "r²SCAN", "program": "dft", "energy_above_hull_meV_per_atom": 0, "magnetic_order": "none"}, "notes_on_the_results": {"notes": ["The conductivity would be 11% higher without four-phonon scattering, and 1% lower in the relaxation-time approximation.", "Our own correction for the longest sound waves, which phono3py's mesh samples poorly, gives 6% of the conductivity.", "By the fitted force constants, the lowest optical mode at Γ is 107 cm⁻¹, moving the atoms mostly along c, with 64% of its kinetic energy on Ge and 36% on Ba; and the lowest mode of the waves that double the cell, at L, is 70 cm⁻¹, moving the atoms mostly along c, with 82% of its kinetic energy on Ba and 15% on Ge. A mode can be low because its atoms are heavy, so these shares needn't show which atom is held most loosely.", "A separate calculation of its harmonic spectrum, by frozen waves, found no imaginary mode at its own wavevectors.", "The remaining notes are on the crystal's structure and ground state.", "At its size, the gap in r²SCAN is typically 20 to 40% too narrow, by our tests, and can be under half the real one."]}, "run_times": {"this_property": ["Drawing of randomly displaced supercells: 1 s on 4 vCPUs (AMD EPYC).", "r²SCAN single point, 148 runs: from 6 s (16 atoms, 16 k-points) to 23 s (28 atoms, 16 k-points) on 4 vCPUs (AMD EPYC), summing to 33 min.", "r²SCAN single point, 6 runs (32 atoms): from 8 s (18 k-points) to 14 s (3×3×3 k-mesh) on 16 vCPUs (AMD EPYC), summing to 60 s.", "r²SCAN DFPT permittivity and Born charges with their ground state (4 atoms, 288 k-points, 972-point k-mesh for the density and further k-points of its own for the field's response): 95 s on 4 vCPUs (AMD EPYC).", "phono3py and FourPhonon, phonon Boltzmann transport with three-phonon scattering and randomly sampled four-phonon processes, after a fit of force constants to given forces (4 atoms, 3,757 three-phonon q-points): 4.2 min on 16 vCPUs (AMD EPYC).", "Together these used 3.7 vCPU-hours."]}}